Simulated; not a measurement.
{"formula": "C11H13NO4", "space_group": "P-1", "property": "Bader charges", "method": {"name": "r²SCAN+rVV10, with Bader's analysis of the density", "program": "our DFT code", "known_error": "In our tests on over 100 crystals, our DFT code's and VASP's mean charges of an element differed by 0.01 e in the median, and by about 0.3 e at most, in perchlorates, where our DFT code's match a calculation with all the electrons."}, "notes": ["Sites are numbered by element in the order of the structure's list, and are given only where an element's atoms differ by 0.05 e or more.", "A Bader charge is not an oxidation state: in a salt it's usually smaller, and in an alloy it also counts how the atoms share the space.", "Our own script averages the atoms' charges, and gives any maximum of the density on a bond between two like atoms of a non-metal or metalloid to those atoms.", "The remaining notes are on the crystal's structure and ground state.", "In a crystal of molecules, the gap in r²SCAN+rVV10 was typically 35 to 45% narrower than by G₀W₀ in our tests."], "caution": "The crystal's structure or ground state is in some doubt; see the notes after the results.", "values": {"mean_charges_e": {"C": 0.44, "H": 0.1, "O": -1.19, "N": -1.37}, "charges_of_unlike_sites_e": {"C1": 0.4, "C2": 0.47, "C3": 1.61, "C4": 0.0, "C5": 0.5, "C6": -0.03, "C7": 1.54, "C8": 0.41, "C9": -0.03, "C10": 0.0, "C11": -0.03, "H1": 0.08, "H2": 0.03, "H3": 0.08, "H4": 0.04, "H5": 0.05, "H6": 0.05, "H7": 0.52, "H8": 0.07, "H9": 0.04, "H10": 0.05, "H11": 0.12, "H12": 0.07, "H13": 0.09, "O1": -1.16, "O2": -1.24, "O3": -1.14, "O4": -1.23}, "mean_basin_volumes_Å3": {"C": 8.7, "H": 5.9, "O": 15.6, "N": 13.0}}, "structure": {"cell": {"a": 6.946, "b": 8.729, "c": 9.687, "alpha": 69.33, "beta": 98.95, "gamma": 72.05}, "sites": [["C", "2i", 0.1785, 0.4629, 0.3283], ["C", "2i", 0.1995, 0.27, 0.0392], ["C", "2i", 0.2298, 0.1885, 0.5232], ["C", "2i", 0.2528, 1.0032, 0.5624], ["C", "2i", 0.2751, 0.977, 0.0664], ["C", "2i", 0.2532, 0.9422, 0.4472], ["C", "2i", 0.2965, 0.86, 0.9805], ["C", "2i", 0.2739, 0.8852, 0.714], ["C", "2i", 0.2745, 0.7697, 0.4777], ["C", "2i", 0.2998, 0.7096, 0.7446], ["C", "2i", 0.299, 0.6534, 0.6274], ["H", "2i", 0.024, 0.5396, 0.332], ["H", "2i", 0.0471, 0.2851, 0.0631], ["H", "2i", 0.1933, 0.5094, 0.2122], ["H", "2i", 0.1374, 0.9787, 0.1099], ["H", "2i", 0.1894, 0.3976, 0.9573], ["H", "2i", 0.3028, 0.4702, 0.4059], ["H", "2i", 0.2427, 0.0806, 0.7882], ["H", "2i", 0.2352, 1.0343, 0.3321], ["H", "2i", 0.3225, 0.2246, 0.1468], ["H", "2i", 0.2741, 0.7266, 0.3857], ["H", "2i", 0.3234, 0.6182, 0.8612], ["H", "2i", 0.4167, 0.9115, 0.167], ["H", "2i", 0.3195, 0.5166, 0.6544], ["O", "2i", 0.2067, 0.2796, 0.3743], ["O", "2i", 0.2322, 0.2557, 0.6149], ["O", "2i", 0.2501, 0.1501, 0.9697], ["O", "2i", 0.3332, 0.7019, 0.0502], ["N", "2i", 0.2662, 0.9491, 0.8268]], "relaxed_in": "r²SCAN+rVV10", "starting_structure": "a measured one from the Crystallography Open Database"}, "ground_state": {"method": "r²SCAN+rVV10", "program": "our DFT code", "energy_above_hull_meV_per_atom": 201, "magnetic_order": "none"}, "notes_on_the_results": {"notes": ["The remaining notes are on the crystal's structure and ground state.", "The crystal's relaxation moved far from the starting structure.", "Its volume ends 10% smaller than in the measured structure from which it began. The calculation leaves out thermal and zero-point expansion."]}, "run_times": {"this_property": ["Our DFT code, r²SCAN+rVV10 single point with Bader charges (58 atoms, 80 k-points): 31 s on 16 vCPUs (AMD EPYC)."]}}